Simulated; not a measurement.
{"formula": "Eu2IrGa3", "space_group": "P6_3/mmc", "property": "orbital make-up of the electronic states", "method": {"name": "r²SCAN, with Löwdin's projections of the states", "program": "our DFT code", "known_error": "In our tests on 61 crystals, our DFT code and VASP agreed within 0.05 eV on a centre and 1 point on a share nine times in ten, but another choice of orbitals often changes a share by 10 to 60% of itself, and typically moves a centre by 0.1 eV, or by 0.3 for an early metal's d and 0.7 for a metal's p."}, "notes": ["Our DFT code projects the states on free atoms' orbitals, made orthogonal by Löwdin's method, and our own script averages over energy, so counts and shares are approximate.", "A shell's centre is the mean energy of the middle 80% of its filled states, over all its element's atoms, and its marks are the means around their 10% and 90% points. Its count includes its share of the bonds, so a formally empty shell has one too.", "Energies are from the Fermi level, and states are counted down to −12 eV, or −17 for Eu 5d, Ga 4s and Ga 4p. A shell may have gaps between its marks, so its centre is a mean and needn't be a level. Weight in a distant band can pull a mark far out, and the centre too.", "Densities of states are of both spins, and are converged to about 5%, except beside narrow peaks and in dips. Those at the Fermi level are averaged over about 0.1 eV, so beside a steep edge they take in its tail.", "The rest of the states lies in shells that aren't named, such as most elements' outer s, or in no orbital, as between the atoms. Most metals' empty p shells aren't projected on, so their neighbours' counts and shares take in part of that weight.", "The d shell of Eu is wide enough to take in part of the neighbours' states, so its weight in the filled states and at the Fermi level can be too high.", "These states are calculated without spin–orbit coupling, which would split Eu 4f and Ir 5d.", "The remaining notes are on the crystal's structure and ground state.", "r²SCAN puts Eu's filled 4f levels too high, which narrows the gap of a compound of divalent Eu or closes it, and its volume can be 5% too small.", "r²SCAN can choose the wrong magnetic order in a metal."], "caution": "The crystal's structure or ground state is in some doubt; see the notes after the results.", "values": {"filled_shells": {"Eu 5d": {"electrons_per_atom": 1.8, "centre_eV": -2.88, "lower_mark_eV": -7.3, "upper_mark_eV": -0.5}, "Eu 4f": {"electrons_per_atom": 6.8, "centre_eV": -0.43, "lower_mark_eV": -0.7, "upper_mark_eV": -0.3}, "Ir 5d": {"electrons_per_atom": 8.0, "centre_eV": -2.58, "lower_mark_eV": -4.2, "upper_mark_eV": -1.2}, "Ga 4s": {"electrons_per_atom": 1.0, "centre_eV": -6.51, "lower_mark_eV": -9.3, "upper_mark_eV": -2.7}, "Ga 4p": {"electrons_per_atom": 2.0, "centre_eV": -2.94, "lower_mark_eV": -7.2, "upper_mark_eV": -0.6}}, "states_at_the_fermi_level_per_eV_per_atom": 0.81, "mean_states_per_eV_per_atom_in_ranges_from_the_fermi_level": {"−1.5 to 0 eV": 1.98, "−0.3 to 0 eV": 1.54, "0 to 0.3 eV": 0.54, "0 to 1.5 eV": 0.47}, "shares_at_the_fermi_level_percent": {"Eu 4f": 38, "Ga 4p": 25, "Eu 5d": 20, "Ir 5d": 10, "Ga 4s": 2, "the rest": 4}, "states_at_the_fermi_level_per_eV_per_atom_of_its_element": {"Eu 5d": 0.5, "Eu 4f": 0.94, "Ir 5d": 0.51, "Ga 4s": 0.038, "Ga 4p": 0.4}}, "structure": {"cell": {"a": 5.634, "c": 8.651}, "sites": [["Eu", "4f", "1/3", "2/3", 0.0526], ["Ir", "2a", 0, 0, 0], ["Ga", "6h", 0.8406, 0.6812, 0.25]], "relaxed_in": "r²SCAN", "starting_structure": "a measured one from the Crystallography Open Database"}, "ground_state": {"method": "r²SCAN", "program": "our DFT code", "energy_above_hull_meV_per_atom": 0, "magnetic_order": "antiferromagnetic", "kind_of_order_is_decided_in_this_method": false}, "notes_on_the_results": {"notes": ["Within 1.5 eV of the Fermi level the density of states, per eV and atom and averaged over about 0.1 eV, is highest (6.94) at −0.40 eV. It stays above half of that from −0.58 to −0.28 eV. Within 1.5 eV of the Fermi level it is lowest (0.24) at +0.55 eV.", "The remaining notes are on the crystal's structure and ground state.", "The magnetic order is undecided, since the lowest states are too close to rank with confidence.", "Spin–orbit coupling takes the ground state's density of states at the Fermi level from 0.81 to 0.99 per eV per atom. So large a change may come from a sharp peak, and is then unreliable."]}, "run_times": {"this_property": ["Our DFT code, r²SCAN single point with density of states (24 atoms, 112 k-points, 672-point k-mesh for the density of states, spin-polarised): 6.1 min on 16 vCPUs (AMD EPYC)."]}}